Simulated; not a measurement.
{"material": "amorphous Si₆₀Al₄₀ oxynitride with 36% N", "family": "silicate glasses and oxynitrides", "design": {"base": "Si", "second": "Al", "second_percent": 40, "third": null, "third_percent": 0, "fourth": null, "fourth_percent": 0, "nitrogen": 36}, "nominal_atomic_percent": {"Al": 15.84, "N": 21.74, "O": 38.66, "Si": 23.76}, "method": "One cell of this glass, which learned potentials quenched from the melt and DFT then relaxed. One cell's values scatter about the glass's. Springs kept the hot anions from pairing. So fast a quench leaves more disorder than a real glass has, and the composition may really crystallise or unmix. VASP then calculated the cells in r²SCAN+rVV10 at one k-point, without spin. A cell counts as relaxed if no force is over 0.15 eV/Å. A learned potential proposes how the ions follow a strain or a field, and directions in which it slides are pinned. That can leave one cell's modulus a fifth too high. The moduli are Voigt's averages, an upper bound. Neighbours are counted within 1.32 times the cation's usual distance to its three nearest anions, and their means are over the cations. The mean bond length averages each kind of bond's median. The formation energy is from the elements' crystals and molecules, whose runs had their own cutoff and k-meshes, with no correction. The electrons' responses are plain r²SCAN's. The spectrum is of independent electrons on a finer mesh, with the empty bands raised by HSE06's shift. Tauc's line is fitted where α is 30,000 to 200,000 per cm, and no gap is given where it ends well below the cells' lowest transitions. The index is at 633 nm, from ε∞ in a finite field, with that spectrum's dispersion.", "check_against_measurements": {"summary": "Against measurements on dense films and bulk glasses of oxides and oxynitrides, this method's mean error, and its root-mean-square error in a change, were: density 1% low and 5% (45 cases); Young's modulus 18% low and 21% (29 cases); index 1% high and 3% (34 cases); dielectric constant κ 3% low and 37% (76 cases); Tauc gap 13% low and 23% (31 cases, and 1 with no value). Over amorphous materials of all sorts, they were 1% high and 2% for 50 bond lengths, and 1% high and 13% for 53 coordination numbers. No formation energy or thermal conductivity was compared.", "properties": {"density": {"bar": "met", "least_change_taken_as_resolved": "12%"}, "Young's modulus": {"bar": "missed, with an error in a change of 21% (23% among films), against a bar of 11% and 64% for predicting no change", "least_change_taken_as_resolved": "26%"}, "refractive index": {"bar": "missed, with an error in a change of 4.1% among films, against a bar of 3.5% and 19% for predicting no change", "least_change_taken_as_resolved": "7%"}, "dielectric constant κ": {"bar": "missed, with an error in a change of 37% (45% among films), against a bar of 15% and 90% for predicting no change", "least_change_taken_as_resolved": "45%"}, "Tauc gap": {"bar": "missed, with an error in a change of 23%, against a bar of 9% and 39% for predicting no change", "least_change_taken_as_resolved": "26%"}, "mean bond length": {"bar": "missed, with an error in a change of 2.7% among films, against a bar of 2% and 22% for predicting no change", "least_change_taken_as_resolved": "4%"}, "mean coordination number": {"bar": "missed, with an error in a change of 13% (15% among films), against a bar of 10% and 69% for predicting no change", "least_change_taken_as_resolved": "17%"}}}, "atoms_in_the_cell": {"Al": 16, "N": 22, "O": 39, "Si": 24}, "density_g_per_cm3": 2.957, "youngs_modulus_gpa": 158.882, "mean_coordination": 4.2, "mean_bond_length_angstrom": 1.752, "formation_energy_ev_per_atom": -2.299, "static_dielectric_constant": 8.175, "refractive_index": 1.77, "tauc_gap_ev": 5.348, "bulk_modulus_gpa": 117.875, "shear_modulus_gpa": 62.289, "electronic_dielectric_constant": 3.071, "hse06_gap_between_levels_at_gamma_ev": 4.143, "failures": [], "structure_from_the_learned_potential": {"cubic_cell_side_angstrom": 10.469, "positions_angstrom": {"Al": [[6.565, 3.494, 1.269], [2.009, 7.562, 6.144], [9.188, 9.341, 9.213], [8.192, 6.579, 7.901], [10.341, 0.376, 1.125], [4.948, 5.125, 3.217], [1.18, 7.972, 0.542], [2.72, 9.941, 5.287], [8.877, 0.347, 4.512], [0.337, 0.259, 6.688], [3.231, 0.751, 2.514], [2.844, 6.735, 2.786], [4.393, 9.113, 7.27], [5.847, 8.174, 1.84], [6.294, 7.977, 9.462], [3.911, 4.176, 7.62]], "N": [[1.412, 5.974, 5.364], [0.133, 8.355, 9.574], [8.256, 2.666, 0.775], [0.422, 3.862, 1.234], [10.196, 1.526, 2.571], [7.487, 1.331, 3.71], [3.789, 5.289, 9.105], [8.528, 4.876, 8.794], [9.947, 6.884, 7.29], [1.621, 1.27, 7.673], [9.758, 6.569, 1.285], [5.884, 3.655, 9.928], [9.65, 9.139, 3.878], [3.792, 10.166, 8.739], [1.889, 0.172, 3.768], [2.136, 7.158, 7.88], [9.753, 0.505, 8.366], [7.014, 1.351, 8.893], [0.963, 1.378, 0.059], [8.334, 0.072, 6.32], [7.744, 8.493, 8.299], [2.947, 7.952, 10.366]], "O": [[5.33, 8.945, 0.199], [6.542, 6.267, 9.172], [3.667, 0.528, 6.285], [4.664, 6.967, 2.584], [3.539, 8.438, 5.797], [4.762, 4.643, 1.427], [0.098, 3.149, 8.755], [9.389, 6.402, 4.673], [5.893, 9.639, 6.705], [7.241, 5.966, 6.597], [1.38, 3.211, 4.434], [8.832, 3.731, 3.158], [8.487, 2.65, 7.263], [3.143, 4.06, 6.137], [0.689, 9.337, 1.659], [3.357, 10.363, 1.058], [6.25, 3.658, 2.995], [6.281, 1.177, 1.18], [2.286, 2.218, 2.323], [5.392, 5.254, 4.913], [0.762, 5.767, 9.66], [7.619, 8.221, 5.364], [6.322, 9.502, 2.808], [1.202, 9.293, 6.074], [4.217, 2.35, 8.238], [7.656, 7.102, 2.992], [10.396, 1.192, 5.141], [1.931, 8.046, 3.554], [8.7, 10.448, 0.262], [5.767, 3.826, 7.288], [4.726, 1.065, 3.291], [2.975, 3.267, 0.081], [1.755, 6.325, 1.463], [7.215, 7.699, 0.694], [7.387, 3.62, 5.313], [7.383, 5.179, 0.95], [4.751, 7.722, 8.362], [3.137, 5.121, 3.602], [10.001, 4.395, 6.444]], "Si": [[5.874, 2.616, 8.536], [8.635, 7.744, 4.208], [6.473, 4.764, 5.966], [3.769, 9.448, 10.282], [0.582, 7.052, 8.574], [7.388, 9.162, 6.661], [9.534, 2.98, 1.884], [7.591, 1.246, 0.146], [10.286, 5.908, 5.932], [6.199, 0.618, 2.829], [3.249, 0.961, 7.803], [3.368, 6.979, 8.994], [2.217, 4.554, 4.912], [8.307, 1.124, 7.652], [1.672, 2.703, 0.889], [0.443, 5.505, 0.787], [0.552, 1.6, 8.921], [8.17, 6.626, 1.495], [9.432, 3.834, 7.846], [7.526, 3.023, 3.857], [7.198, 4.944, 9.75], [0.936, 1.744, 3.828], [0.817, 9.216, 3.332], [4.203, 4.329, 10.421]]}}, "structure_relaxed_by_dft": {"cubic_cell_side_angstrom": 10.46, "positions_angstrom": {"Al": [[6.539, 3.5, 1.276], [2.008, 7.557, 6.133], [9.182, 9.334, 9.2], [8.18, 6.581, 7.902], [10.334, 0.367, 1.121], [4.949, 5.114, 3.221], [1.17, 7.949, 0.548], [2.729, 9.931, 5.271], [8.864, 0.343, 4.503], [0.332, 0.258, 6.683], [3.227, 0.755, 2.516], [2.853, 6.725, 2.786], [4.384, 9.117, 7.257], [5.864, 8.157, 1.847], [6.287, 7.981, 9.449], [3.905, 4.171, 7.601]], "N": [[1.402, 5.977, 5.345], [0.129, 8.342, 9.566], [8.233, 2.67, 0.78], [0.424, 3.85, 1.235], [10.181, 1.518, 2.568], [7.477, 1.335, 3.711], [3.793, 5.286, 9.091], [8.532, 4.887, 8.792], [9.936, 6.879, 7.276], [1.619, 1.273, 7.657], [9.766, 6.568, 1.304], [5.889, 3.657, 9.909], [9.635, 9.128, 3.871], [3.796, 10.163, 8.743], [1.876, 0.176, 3.762], [2.136, 7.146, 7.868], [9.749, 0.501, 8.352], [7.0, 1.334, 8.891], [0.965, 1.369, 0.057], [8.326, 0.075, 6.308], [7.739, 8.495, 8.287], [2.939, 7.942, 10.361]], "O": [[5.327, 8.925, 0.207], [6.544, 6.274, 9.169], [3.674, 0.508, 6.292], [4.671, 6.948, 2.568], [3.54, 8.427, 5.788], [4.769, 4.604, 1.427], [0.103, 3.147, 8.746], [9.37, 6.389, 4.654], [5.888, 9.64, 6.698], [7.235, 5.971, 6.597], [1.361, 3.217, 4.421], [8.828, 3.736, 3.159], [8.468, 2.651, 7.283], [3.127, 4.042, 6.126], [0.687, 9.322, 1.659], [3.361, 10.353, 1.068], [6.244, 3.659, 3.005], [6.261, 1.176, 1.189], [2.289, 2.218, 2.32], [5.383, 5.251, 4.916], [0.772, 5.772, 9.663], [7.61, 8.216, 5.352], [6.322, 9.493, 2.815], [1.202, 9.285, 6.06], [4.217, 2.351, 8.226], [7.631, 7.096, 2.981], [10.385, 1.186, 5.139], [1.951, 8.051, 3.543], [8.697, 10.443, 0.265], [5.761, 3.828, 7.276], [4.713, 1.057, 3.316], [2.978, 3.252, 0.071], [1.766, 6.311, 1.472], [7.231, 7.707, 0.681], [7.394, 3.624, 5.32], [7.375, 5.183, 0.95], [4.746, 7.73, 8.356], [3.142, 5.114, 3.599], [9.983, 4.391, 6.431]], "Si": [[5.876, 2.613, 8.521], [8.621, 7.736, 4.194], [6.473, 4.767, 5.965], [3.766, 9.435, 10.281], [0.581, 7.045, 8.561], [7.38, 9.157, 6.65], [9.519, 2.976, 1.882], [7.576, 1.246, 0.154], [10.27, 5.903, 5.916], [6.189, 0.621, 2.839], [3.243, 0.961, 7.805], [3.367, 6.975, 8.987], [2.208, 4.552, 4.902], [8.295, 1.118, 7.648], [1.673, 2.697, 0.883], [0.452, 5.493, 0.799], [0.556, 1.6, 8.912], [8.171, 6.623, 1.486], [9.427, 3.839, 7.843], [7.525, 3.025, 3.862], [7.194, 4.944, 9.738], [0.922, 1.745, 3.823], [0.816, 9.205, 3.33], [4.2, 4.321, 10.405]]}}, "run_times": ["melt and quench on the learned potential PET-MAD-S 1.6 (with VASP's single points, to correct its pressure), 6 runs (101 atoms): 3,281 to 7,999 s each on 4 vCPUs (AMD EPYC, Intel Xeon).", "r²SCAN+rVV10 relaxation in VASP, 6 runs (101 atoms): 188 to 410 s each on 16 vCPUs (AMD EPYC, Intel Xeon).", "r²SCAN response to a field in VASP, 4 runs (101 atoms): 552 to 1,775 s each on 16 vCPUs (AMD EPYC, Intel Xeon).", "r²SCAN+rVV10 force constants in VASP, 4 runs (101 atoms): 332 to 687 s each on 16 vCPUs (AMD EPYC, Intel Xeon).", "r²SCAN+rVV10 elastic constants in VASP, 6 runs (101 atoms): 553 to 1,101 s each on 16 vCPUs (AMD EPYC, Intel Xeon).", "HSE06 levels in VASP, 4 runs (101 atoms): 80 to 164 s each on 16 vCPUs (AMD EPYC, Intel Xeon).", "r²SCAN optical spectrum in VASP, 4 runs (101 atoms): 350 to 753 s each on 16 vCPUs (AMD EPYC, Intel Xeon).", "r²SCAN response to a field in VASP (again, by damped steps, as the Born charges had missed their sum rule) (101 atoms): 913 s on 16 vCPUs (Intel Xeon)."]}